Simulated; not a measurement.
{"formula": "HfTi5Zn6", "space_group": "Immm", "property": "electric field gradients and quadrupole couplings", "method": {"name": "r²SCAN", "program": "dft", "known_error": "In our tests on 74 crystals, none a known magnet or with a U, 83 quadrupole couplings lay typically 10% from the measured ones, but small ones can be far off, and in four salts with nearly degenerate d orbitals Fe's Mössbauer splittings were mostly 1.6 to 3 times too large."}, "notes": ["The gradients are for atoms at rest. Vzz is the tensor's principal value of largest size. A coupling is the size of eQVzz/h, for the isotope's tabulated quadrupole moment Q (Stone, IAEA, INDC(NDS)-0833, 2021). A site's number counts its element's sites in the structure's order.", "Spin–orbit coupling is left out, which can move the gradients at and beside Hf. In our tests it moved some heavy elements' by next to nothing, and Bi's in Bi₂Se₃ by over half.", "The gradients are those of the magnetic state, whose order, uneven filling of the orbitals or slight distortion can give a site a gradient or an asymmetry that the structure's symmetry forbids. Where it makes a site's atoms differ, the largest is given. An NQR line leaves out the hyperfine field of that order, which would split it."], "caution": "Some of these results are doubtful; see the notes after them.", "structure": {"cell": {"a": 4.455, "b": 6.326, "c": 13.343}, "sites": [["Hf", "2a", 0, 0, 0], ["Ti", "2d", 0.5, 0, 0.5], ["Ti", "4i", 0, 0, 0.3301], ["Ti", "4j", 0.5, 0, 0.1628], ["Zn", "4h", 0, 0.2325, 0.5], ["Zn", "8l", 0, 0.2586, 0.1698]], "relaxed_in": "r²SCAN", "starting_structure": "a calculated one from the Alexandria database"}, "values": {"sites": {"Hf": {"Vzz_1e21_V_per_m2": -2.51, "asymmetry": 0.58, "isotope": "177Hf", "quadrupole_coupling_size_MHz": 205, "highest_NQR_line_MHz": 42.3}, "Ti1": {"Vzz_1e21_V_per_m2": 0.45, "asymmetry": 0.61, "isotope": "49Ti", "quadrupole_coupling_size_MHz": 2.66, "highest_NQR_line_MHz": 0.548}, "Ti2": {"Vzz_1e21_V_per_m2": 0.7, "asymmetry": 0.2, "isotope": "49Ti", "quadrupole_coupling_size_MHz": 4.19, "highest_NQR_line_MHz": 0.895}, "Ti3": {"Vzz_1e21_V_per_m2": 0.57, "asymmetry": 0.14, "isotope": "49Ti", "quadrupole_coupling_size_MHz": 3.38, "highest_NQR_line_MHz": 0.723}, "Zn1": {"Vzz_1e21_V_per_m2": 0.32, "asymmetry": 0.64, "Vzz_axis": "along c", "isotope": "67Zn", "quadrupole_coupling_size_MHz": 0.947, "highest_NQR_line_MHz": 0.266}, "Zn2": {"Vzz_1e21_V_per_m2": -0.14, "asymmetry": 0.14, "Vzz_axis": "at 80° to its shortest bond (to Ti)", "isotope": "67Zn", "quadrupole_coupling_size_MHz": 0.404, "highest_NQR_line_MHz": 0.121}}}, "ground_state": {"method": "r²SCAN", "program": "dft", "energy_above_hull_meV_per_atom": 35, "magnetic_order": "antiferromagnetic", "kind_of_order_is_decided_in_this_method": false}, "notes_on_the_results": {"notes": ["At Hf, Ti1, Ti2 and Ti3, a coarser mesh of k-points may change the gradient by up to a quarter, or by 0.04 × 10²¹ V/m² where it is small.", "The remaining notes are on the crystal's structure and ground state.", "The magnetic order is undecided, since the lowest states are too close to rank with confidence. Only some starts reach its moments, and DFT often gives such a metal moments that the real one lacks, so this one's may not be real."]}, "run_times": {"this_property": ["r²SCAN single point with electric field gradients, 2 runs (12 atoms, spin-polarised): 1.9 min (480 k-points) and 2.5 min (960 k-points) on 16 vCPUs (AMD EPYC)."]}}